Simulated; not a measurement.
{"formula": "La2Zn4Al3Si", "space_group": "P-4m2", "property": "relaxed structure and formation energy", "method": {"name": "r²SCAN", "program": "dft", "known_error": "On alloys and other crystals with few anions or none in our tests, it missed measured formation enthalpies by 0.05 eV per atom and volumes by 1.5% on average. Its competing phases and elements may have used any of our builds. Put on one zero, their energies agreed within 0.13 meV per atom in nine of ten, but about one magnetic run in fifty ended in another state."}, "notes": ["A learned potential took the relaxation's first steps, and DFT finished it. No distortion of lower symmetry was looked for, except any that an order of spins or orbitals brings, so the crystal may be unstable against one.", "The hull is built from a list of measured and predicted phases of these elements, in the same method. Most of those were relaxed by a learned potential and then loosely by DFT, which in a few left the potential's cell as it was.", "The states at the Fermi level are averaged over about 0.1 eV.", "A label such as Zn1 counts that element's sites, in the structure's order.", "The formation energy is relative to double hcp La, hcp Zn, fcc Al and diamond Si.", "Our list of phases has no other structure of this formula, so none was compared."], "structure": {"cell": {"a": 4.31, "c": 10.538}, "sites": [["La", "2g", 0, 0.5, 0.2516], ["Zn", "1a", 0, 0, 0], ["Zn", "1b", 0.5, 0.5, 0], ["Zn", "2g", 0, 0.5, 0.6321], ["Al", "1c", 0.5, 0.5, 0.5], ["Al", "2g", 0, 0.5, 0.8698], ["Si", "1d", 0, 0, 0.5]], "relaxed_in": "r²SCAN", "before_relaxation": {"source": "a calculated one from the Alexandria database", "space_group": "P-4m2", "cell": {"a": 4.337, "c": 10.564}, "sites": [["La", "2g", 0, 0.5, 0.2521], ["Zn", "1a", 0, 0, 0], ["Zn", "1b", 0.5, 0.5, 0], ["Zn", "2g", 0, 0.5, 0.6322], ["Al", "1c", 0.5, 0.5, 0.5], ["Al", "2g", 0, 0.5, 0.8691], ["Si", "1d", 0, 0, 0.5]]}}, "values": {"formation_energy_eV_per_atom": -0.449, "energy_above_hull_meV_per_atom": 56, "cohesive_energy_eV_per_atom": 3.37, "band_gap_eV": 0.0, "states_at_fermi_level_per_eV_per_atom": 0.29, "unenhanced_sommerfeld_coefficient_mJ_per_K2_per_mol_of_atoms": 0.68, "density_g_per_cm3": 5.5, "volume_Å3_per_atom": 19.58, "magnetic_order": "none", "dimensions_of_bonding": 3, "is_polar": false, "nearest_neighbours_Å": {"Zn–Al": 2.51, "Zn–Si": 2.57, "La–Zn": 3.28}, "neighbours": {"La": "8 Zn (4 at 3.28 and 4 at 3.42 Å), 6 Al (4 at 3.31 and 2 at 3.39 Å) and 2 Si at 3.39 Å", "Zn1 and Zn2": "4 Al at 2.55 Å, 4 Zn at 3.05 Å and 4 La at 3.42 Å [distorted cuboctahedron]", "Zn3": "3 Al (1 at 2.51 and 2 at 2.57 Å), 2 Si at 2.57 Å and 4 La at 3.28 Å", "Al1": "4 Zn at 2.57 Å, 4 Si at 3.05 Å and 4 La at 3.39 Å [distorted cuboctahedron]", "Al2": "5 Zn (1 at 2.51 and 4 at 2.55 Å) and 4 La at 3.31 Å", "Si": "4 Zn at 2.57 Å, 4 Al at 3.05 Å and 4 La at 3.39 Å [distorted cuboctahedron]"}, "lowest_mixture_of_other_formulas": [{"formula": "LaZn2Al2", "space_group": "I4/mmm", "share_of_atoms": 0.683, "formation_energy_eV_per_atom": -0.507, "structure_is_from": "the Materials Project"}, {"formula": "La2Zn6Si3", "space_group": "P-62m", "share_of_atoms": 0.22, "formation_energy_eV_per_atom": -0.476, "structure_is_by_analogy": true}, {"formula": "LaAl2Si2", "space_group": "P-3m1", "share_of_atoms": 0.067, "formation_energy_eV_per_atom": -0.459, "structure_is_from": "the Materials Project"}, {"formula": "La3Zn2Si4", "space_group": "C2/m", "share_of_atoms": 0.03, "formation_energy_eV_per_atom": -0.773, "structure_is_from": "Alexandria"}], "energy_above_that_mixture_meV_per_atom": 56}, "notes_on_the_results": {"notes": ["No lower state came from starting with parallel or opposed spins."]}, "run_times": {"relaxation_and_ground_state": ["The learned potential PET-MAD, first guess at the structure, which DFT may not use (10 atoms): 14 s on 4 vCPUs (AMD EPYC).", "r²SCAN single point, 8 runs (10 atoms): from 11 s (192 k-points, light settings) to 28 s (192 k-points, spin-polarised, light settings) on 4 vCPUs (AMD EPYC), summing to 2.4 min.", "r²SCAN single point, 4 runs (20 atoms, spin-polarised, light settings): from 10 s (98 k-points) to 18 s (96 k-points) on 16 vCPUs (AMD EPYC), summing to 51 s.", "r²SCAN relaxation (10 atoms, 196 k-points, 5 steps): 25 s on 4 vCPUs (AMD EPYC).", "r²SCAN relaxation (10 atoms, 432 k-points, 4 steps): 13 s on 16 vCPUs (AMD EPYC).", "r²SCAN single point with band energies (10 atoms, 256 k-points, bands at 115 k-points): 10 s on 16 vCPUs (AMD EPYC).", "Together these used 32 vCPU-minutes."]}}